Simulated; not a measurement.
{"formula": "Y3PdGa3Ge2", "space_group": "P-62m", "property": "optical response and colour of a metal", "method": {"name": "r²SCAN", "program": "dft", "known_error": "In our tests on 21 metals, its reflectance near 633 nm missed the measured one by 4 percentage points in the median, but by 19 to 28 in copper, TiN and AuAl₂, and in an earlier test by 38 in VN."}, "notes": ["The spectrum is that of independent particles, without local fields or spin–orbit coupling. The free electrons' damping isn't calculated, but taken as 0.1 eV. The transitions between bands are smeared by 0.1 eV, and their lifetimes, which would smooth peaks and dips, are left out.", "A reflectance is a flat surface's at normal incidence, and the colour is that of its mirror reflection in daylight. They and ε are means over polarisations. The film is free-standing and has that mean ε, and the sunlight is AM1.5G. The sphere is far smaller than the wavelength, and a value for a range is a mean over photon energy. The dip is the lowest clear local minimum from 390 to 750 nm, and its place is only rough.", "The lowest plasmon is taken as the first energy at which ε₁ rises through zero with an ε₂ under 2, or under 5 if that zero is sharp. The strongest peak of energy loss can lie far higher. Over 8 eV ε₁ often grazes zero, so the plasmon can be many eV wide, and another zero could have counted. Its energy hasn't been tested against measurement."], "values": {"unscreened_plasma_energy_of_free_electrons_eV": 3.44, "polarisation_of_plasmon_and_onset": "none, as they are those of the mean ε", "lowest_plasmon_eV": 14.73, "interband_onset_eV": null, "reflectance_percent": {"450 nm": 54, "550 nm": 50, "633 nm": 54, "650 nm": 53}, "permittivity_at_633_nm": {"ε1": 5.2, "ε2": 23}, "dip_in_reflectance": {"wavelength_nm": 560, "reflectance_percent": 49}, "interband_ε2": {"0.5 eV": 28, "0.75 eV": 26, "1 eV": 19, "1.25 eV": 24, "1.5 eV": 25, "2 eV": 22, "3 eV": 20, "5 eV": 8.7}, "colour_CIELAB": {"L*": 77, "a*": 2, "b*": -3, "C*": 4}, "sunlight_absorbed_by_an_opaque_piece_percent": 46, "daylight_through_a_10_nm_film_percent": 20, "width_of_hyperbolic_range_eV": 0.0, "absorption_of_a_small_sphere_in_water_um2_per_um3": {"400 to 700 nm": 11, "700 to 1350 nm": 4.5}, "mean_interband_ε2_from_800_to_2500_nm": 24}, "structure": {"cell": {"a": 6.988, "c": 4.226}, "sites": [["Y", "3f", 0.4119, 0, 0], ["Pd", "1a", 0, 0, 0], ["Ga", "3g", 0.7656, 0, 0.5], ["Ge", "2d", "1/3", "2/3", 0.5]], "relaxed_in": "r²SCAN", "starting_structure": "a calculated one from the Alexandria database"}, "ground_state": {"method": "r²SCAN", "program": "dft", "energy_above_hull_meV_per_atom": 18, "magnetic_order": "none"}, "notes_on_the_results": {"notes": ["The free electrons' plasma energy is 3.44 eV (3.5 across c and 3.4 along c). The mean ε₁ first rises through zero at 0.85 eV, but with an ε₂ of 24 that is too damped to count as a plasmon. The lowest zero that is sharp, or has little loss, is the plasmon at 14.73 eV.", "Up to 8 eV, the mean ε₂ of the transitions between bands has local peaks of 26 at 1.6 eV and 25 at 2.5 eV. It is already over 1 at 0.3 eV, the lowest energy that is looked at, so no onset is given. A clear window, in which it stays under 1 just above the plasmon, is looked for only where the plasmon lies under 5 eV.", "At 633 nm, by axis, ε is 8.6 + 23i across c and −1.4 + 23i along c. Depending on the polarisation, it reflects 52% across c and 57% along c, a contrast of 5 points.", "The absorption of a small sphere of it in water has no strong, clear peak between 0.5 and 5 eV, but rises to 59 μm² per μm³ by 5 eV. The sphere's plasmon needs ε₁ near −3.5 and a small ε₂.", "From 2.65 eV to 3.88 eV, ε₁ is negative for one polarisation and positive for another, and that is the widest of several such stretches. But to count as hyperbolic it has to be larger in size than ε₂ in both, and no such range is 0.05 eV wide. Within that stretch it comes nearest at 3.31 eV, where ε is −7.4 + 14i across c and 5.1 + 9.9i along c."]}, "run_times": {"this_property": ["r²SCAN single point with independent-particle optics (9 atoms, 490 k-points, 132 bands, k·p interpolation between the k-points): 95 s on 4 vCPUs (AMD EPYC)."]}}